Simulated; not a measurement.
{"formula": "SrCaAuBi", "space_group": "F-43m", "property": "dielectric response", "method": {"name": "r²SCAN perturbation theory for the field, and r²SCAN+rVV10 finite displacements for the vibrations, at 0 K", "program": "dft", "known_error": "In our tests against measurements, in r²SCAN, electronic permittivities over 5, in transition metals' compounds, were typically 16% too high (12 crystals), and static ones over 40 were from 6 to 130% too high, the largest worst (8, mostly measured at room temperature)."}, "notes": ["In our tests on crystals that have gaps under 1.5 eV and no Pb or Bi, the electronic permittivity was up to 40% off.", "The indices and the reflectance, at normal incidence, hold well below the gap and above the vibrations, and the polarisability is by Clausius and Mossotti's relation.", "The listed frequencies are harmonic, at Γ and transverse, with each degenerate set given once. Stability away from Γ wasn't calculated.", "The static permittivity is for a cell that keeps its shape, so it leaves out any part from a piezoelectric strain.", "The remaining notes are on the crystal's structure and ground state.", "The ground state's two gaps alone don't show whether spin–orbit coupling has inverted the bands.", "Without spin–orbit coupling, the gap in r²SCAN+rVV10 of a compound of Pb, Bi or Po can be far wider than the real one, as it is in PbTe and Bi₂Te₃.", "With spin–orbit coupling a gap in r²SCAN+rVV10 is usually too narrow, unless the bands are inverted, so it needn't be nearer the real one than the gap without."], "caution": "Some of these results are doubtful; see the notes after them.", "values": {"static_permittivity": 40.1, "electronic_permittivity": 27.6, "ionic_permittivity": 12.5, "refractive_index": 5.26, "principal_refractive_indices": [5.258, 5.258, 5.258], "birefringence": 0.0, "reflectance_below_the_gap": 0.463, "electronic_polarisability_Å3_per_formula_unit": 24.7, "static_permittivity_tensor": [[40.1, 0, 0], [0, 40.1, 0], [0, 0, 40.1]], "electronic_permittivity_tensor": [[27.6, 0, 0], [0, 27.6, 0], [0, 0, 27.6]], "born_charges_e": [{"site": "Sr", "mean": 2.77}, {"site": "Ca", "mean": 2.85}, {"site": "Au", "mean": -0.85}, {"site": "Bi", "mean": -4.77}], "infrared_active_frequencies_cm-1": [40, 114, 150], "permittivity_that_each_adds": [0.36, 10.6, 1.48], "other_optical_frequencies_cm-1": [], "highest_polar_longitudinal_frequency_cm-1": 157}, "structure": {"cell": {"a": 7.726}, "sites": [["Sr", "4a", 0, 0, 0], ["Ca", "4b", 0.5, 0.5, 0.5], ["Au", "4c", 0.25, 0.25, 0.25], ["Bi", "4d", 0.75, 0.75, 0.75]], "relaxed_in": "r²SCAN+rVV10", "starting_structure": "a calculated one from the Alexandria database"}, "ground_state": {"method": "r²SCAN+rVV10", "program": "dft", "energy_above_hull_meV_per_atom": 54, "magnetic_order": "none"}, "notes_on_the_results": {"notes": ["The least direct gap is only 0.54 eV in r²SCAN+rVV10, whose gaps are usually too narrow, and spin–orbit coupling is left out, so the electronic permittivity and the figures that follow from it may be far off.", "Of the 12.5 that the ions add to the mean permittivity, 10.6 comes from the vibration at 114 cm⁻¹ (kinetic energy 55% Sr, 33% Bi and 12% Ca) and 1.48 from that at 150 cm⁻¹ (76% Ca and 23% Sr). The lowest vibration that adds 0.1 or more is at 40 cm⁻¹ (63% Au and 27% Bi), and adds 0.36. The polar vibrations' mean frequency, weighted by what each adds and taken over inverse squares, is 106 cm⁻¹.", "The lowest optical vibration's kinetic energy is 63% Au and 27% Bi, and the highest one's 76% Ca and 23% Sr.", "Spin–orbit coupling more than halves the gap in r²SCAN+rVV10, so these values, which leave it out, may be far off."]}, "run_times": {"this_property": ["r²SCAN+rVV10 finite-difference Γ-point phonons with their ground state (4 atoms, 7×7×7 k-mesh): 16 s on 16 vCPUs (AMD EPYC).", "r²SCAN DFPT permittivity and Born charges with their ground state (4 atoms, 7×7×7 k-mesh, 11×11×11 k-mesh for the density and further k-points of its own for the field's response): 2.1 min on 4 vCPUs (AMD EPYC).", "Together these used 13 vCPU-minutes."]}}